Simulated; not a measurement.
{"formula": "CaMnIn4O8", "space_group": "R3m", "property": "relaxed structure and formation energy", "method": {"name": "r²SCAN+U (U = 1.7 eV on Mn)", "program": "dft", "known_error": "On oxides and halides with a U in our tests, it missed measured formation enthalpies by 0.03 eV per atom and volumes by 1% on average. Its competing phases and elements may have used any of our builds. Put on one zero, their energies agreed within 0.13 meV per atom in nine of ten, but about one magnetic run in fifty ended in another state."}, "notes": ["A learned potential took the relaxation's first steps, and DFT finished it. No distortion of lower symmetry was looked for, except any that an order of spins or orbitals brings, so the crystal may be unstable against one.", "The hull is built from a list of measured and predicted phases of these elements, in the same method. Most of those were relaxed by a learned potential and then loosely by DFT, which in a few left the potential's cell as it was.", "The energies of the metals with a U, and of O₂, F₂ and Cl₂, each have a shift that is fitted to measured formation enthalpies.", "A label such as In1 counts that element's sites, in the structure's order.", "The formation energy is relative to fcc Ca, Mn's fitted energy, tetragonal In and O₂'s fitted energy.", "Our list of phases has no other structure of this formula, so none was compared.", "r²SCAN+U can choose the wrong magnetic order, or give one to a crystal that really has none."], "caution": "Some of these results are doubtful; see the notes after them.", "values": {"formation_energy_eV_per_atom": -2.097, "energy_above_hull_meV_per_atom": 54, "band_gap_eV": 0.0, "states_at_fermi_level_per_eV_per_atom": 0.04, "unenhanced_sommerfeld_coefficient_mJ_per_K2_per_mol_of_atoms": 0.09, "density_g_per_cm3": 5.9, "volume_Å3_per_atom": 13.71, "magnetic_order": "antiferromagnetic", "kind_of_order_is_decided_in_this_method": false, "net_moment_μB_per_formula_unit": 0.0, "dimensions_of_bonding": 3, "is_polar": true, "nearest_neighbours_Å": {"In–O": 2.11, "Mn–O": 2.16, "Ca–O": 2.19}, "neighbours": {"Ca": "4 O (3 at 2.19 and 1 at 2.20 Å) [CaO₄ tetrahedron]", "Mn": "6 O (3 at 2.16 and 3 at 2.26 Å) [MnO₆ octahedron, angles 84 to 96°]", "In1": "4 O (3 at 2.11 and 1 at 2.13 Å) [InO₄ tetrahedron]", "In2": "6 O at 2.14 to 2.25 Å [InO₆ octahedron, angles 84 to 96°]", "O1": "3 In at 2.17 Å and 1 Ca at 2.20 Å", "O2": "4 In (1 at 2.13 and 3 at 2.25 Å)", "O3": "3 In (1 at 2.11 and 2 at 2.22 Å) and 1 Mn at 2.26 Å", "O4": "2 In at 2.14 Å, 1 Mn at 2.16 Å and 1 Ca at 2.19 Å"}, "shortest_distances_of_other_pairs_Å": {"Mn–In": 3.16, "In–In": 3.2, "Ca–In": 3.77, "Ca–Mn": 3.81}, "lowest_mixture_of_other_formulas": [{"formula": "CaIn2O4", "space_group": "Pnma", "share_of_atoms": 0.5, "formation_energy_eV_per_atom": -2.349, "structure_is_by_analogy": true}, {"formula": "MnIn2O4", "space_group": "Fd-3m", "share_of_atoms": 0.5, "formation_energy_eV_per_atom": -1.954, "structure_is_from": "the Materials Project"}], "energy_above_that_mixture_meV_per_atom": 54}, "structure": {"cell": {"a": 6.502, "c": 15.73}, "sites": [["Ca", "3a", 0, 0, 0], ["Mn", "3a", 0, 0, 0.3752], ["In", "3a", 0, 0, 0.7572], ["In", "9b", 0.164, 0.836, 0.2121], ["O", "3a", 0, 0, 0.1397], ["O", "3a", 0, 0, 0.6216], ["O", "9b", 0.1558, 0.8442, 0.4662], ["O", "9b", 0.1845, 0.8155, 0.9555]], "relaxed_in": "r²SCAN+U (U = 1.7 eV on Mn)", "before_relaxation": {"source": "a calculated one from the Alexandria database", "space_group": "R3m", "cell": {"a": 6.584, "c": 15.926}, "sites": [["Ca", "3a", 0, 0, 0], ["Mn", "3a", 0, 0, 0.3753], ["In", "3a", 0, 0, 0.7574], ["In", "9b", 0.1637, 0.8363, 0.2124], ["O", "3a", 0, 0, 0.1394], ["O", "3a", 0, 0, 0.6216], ["O", "9b", 0.1552, 0.8448, 0.4658], ["O", "9b", 0.184, 0.816, 0.9559]]}}, "notes_on_the_results": {"notes": ["The states at the Fermi level are averaged over about 0.1 eV. Its bands overlap so little that this average may be what gives it most of them, so they and the Sommerfeld coefficient are only rough.", "Through its 4 O, Ca shares corners with 3 Mn and 9 In. Through its 6 O, Mn shares edges with 6 In, and corners with 3 Ca and 3 In. Through its 4 O, In1 shares corners with 3 Mn and 9 In (In–O–In 121 to 122°). Through its 6 O, In2 shares edges with 2 Mn and 4 In, and corners with 3 Ca and 3 In (In–O–In 121 to 122°).", "The magnetic order is undecided, since the lowest states are too close to rank with confidence.", "Occupations of the d shells' natural orbitals, out of 1 for each spin, with U = 1.7 eV on Mn: Mn, majority 1.00 × 3, 0.99, 0.98 and minority 0.10 × 2, 0.03, 0.02 × 2.", "The electrons with a U may settle in several states, and this is the lowest that a search found in this cell.", "It has no gap, as the valence and conduction bands overlap, by at least 0.03 eV.", "The crystal comes out as a metal with its U, which suits insulators: a U favours moments, and an order of charges or orbitals that would open a gap can be missed."]}, "run_times": {"relaxation_and_ground_state": ["The learned potential PET-OMat, first guess at the structure, which DFT may not use (14 atoms): 10 s on 4 vCPUs (AMD EPYC).", "r²SCAN+U single point, 7 runs (spin-polarised): from 18 s (14 atoms, 4×4×4 k-mesh) to 33 s (28 atoms, 18 k-points, light settings) on 4 vCPUs (AMD EPYC), summing to 3.0 min.", "r²SCAN+U single point, 5 runs (spin-polarised): from 14 s (28 atoms, 98 k-points, light settings) to 66 s (28 atoms, 256 k-points) on 16 vCPUs (AMD EPYC), summing to 2.6 min.", "r²SCAN+U search for the lowest filling of the orbitals, 2 runs (spin-polarised, light settings): 11 s (14 atoms, 16 k-points) and 30 s (28 atoms, 8 k-points) on 4 vCPUs (AMD EPYC).", "r²SCAN+U relaxation (14 atoms, 6×6×6 k-mesh, spin-polarised, 5 steps): 22 s on 16 vCPUs (AMD EPYC).", "r²SCAN+U single point with band energies, 3 runs (28 atoms, 256 k-points, spin-polarised): from 68 s (bands at 22 k-points) to 2.5 min (bands at 181 k-points) on 16 vCPUs (AMD EPYC), summing to 4.9 min.", "Together these used 2.3 vCPU-hours."]}}